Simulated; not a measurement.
{"formula": "Cs3TlMn2Br8", "space_group": "P-3m1", "property": "effective masses", "method": {"name": "r²SCAN+U+rVV10 without spin–orbit coupling or phonons, as the bare bands' conductivity masses, averaged over each edge's carriers at 300 K", "program": "The DFT code and BoltzTraP2 26.3.1"}, "notes": ["A carrier's mass is the harmonic mean over directions.", "The distance to the next band is the least at one k-point, among the states within 0.1 eV of the edge.", "Spin–orbit coupling on its heavy atoms can change the masses markedly.", "The moments are held in their order, which a real crystal may have lost at 300 K. Another order, even of nearly the same energy, can halve or double a heavy mass.", "These masses can depend strongly on the U, and with the same U two codes differed by a quarter in one of our tests. Real carriers in such a crystal may hop as small polarons, which are left out.", "The remaining notes are on the crystal's structure and ground state.", "In our tests on five chlorides and bromides, the gap in r²SCAN with a U was up to 1.5 eV too narrow.", "With spin–orbit coupling a gap in r²SCAN+U+rVV10 is usually too narrow, so it needn't be nearer the real one than the gap without.", "r²SCAN+U+rVV10 can choose the wrong magnetic order, or give one to a crystal that really has none."], "caution": "Some of these results are doubtful; see the notes after them.", "values": {"electron_mass_mₑ": 2.8, "electron_masses_by_direction_mₑ": {"in the ab plane": 2.0, "along c": 11}, "electron_density_of_states_mass_mₑ": 5.7, "effective_density_of_conduction_states_at_300_K_per_cm3": 3.4e+20, "conduction_bottom_at": "L", "distance_to_the_next_conduction_band_of_its_spin_eV": 0.14, "hole_mass_mₑ": 5.1, "hole_masses_by_direction_mₑ": {"in the ab plane": 4.7, "along c": 6.1}, "hole_density_of_states_mass_mₑ": 5.6, "effective_density_of_valence_states_at_300_K_per_cm3": 3.3e+20, "valence_top_at": "K", "distance_to_the_next_valence_band_of_its_spin_eV": 0.25}, "structure": {"cell": {"a": 7.866, "c": 10.251}, "sites": [["Cs", "1a", 0, 0, 0], ["Cs", "2d", "1/3", "2/3", 0.3914], ["Tl", "1b", 0, 0, 0.5], ["Mn", "2d", "1/3", "2/3", 0.8177], ["Br", "2d", "1/3", "2/3", 0.0558], ["Br", "6i", 0.1689, 0.8311, 0.7064]], "relaxed_in": "r²SCAN+U+rVV10 (U = 1.7 eV on Mn)", "starting_structure": "a calculated one from the Alexandria database"}, "ground_state": {"method": "r²SCAN+U+rVV10", "program": "dft", "energy_above_hull_meV_per_atom": 79, "magnetic_order": "antiferromagnetic"}, "notes_on_the_results": {"on_the_method": {"known_error": "We have no test on magnets or on bands as narrow as its holes', whose masses depend strongly on the functional and the U, and whose real carriers often hop as small polarons."}}, "run_times": {"this_property": ["r²SCAN+U+rVV10 single point with band energies, 5 runs (14 atoms, 100 k-points, spin-polarised): from 33 s (bands at 19 k-points) to 3.7 min (bands at 320 k-points) on 16 vCPUs (Intel Xeon), summing to 8.8 min.", "BoltzTraP2, band interpolation and Boltzmann transport (14 atoms, 14 bands, 123 irreducible k-points): 4 s on 4 vCPUs (AMD EPYC).", "Together these used 2.3 vCPU-hours."]}}